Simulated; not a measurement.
{"formula": "Ga2O3", "crystal": "β-Ga2O3", "space_group": "C2/m", "property": "how much a point defect lowers the lattice thermal conductivity", "of": {"defect": "Na on Ga's site", "site": "4i (0.3412, 0, 0.1853)", "charge": -2, "unpaired_electrons": 0, "guest's_distance_from_that_site_in_r²SCAN_Å": 0.04, "masses_amu": {"Na": 23.0, "Ga": 69.7}, "1e20_per_cm3_as_percent_of_the_atoms": 0.11}, "series": ["Defects on Ga's site in β-Ga2O3, at a charge of −2, as scatterers of heat", "Na on Ga's site in β-Ga2O3, at each charge, as a scatterer of heat", "Na on Ga's site in different crystals, at a charge of −2, as a scatterer of heat"], "method": {"programs": "VASP 6.6.1 for the forces, phono3py 4.13 for three-phonon scattering and the Boltzmann equation, FourPhonon 1.3 for four-phonon scattering, and our own scripts for the sum over the three lowest branches, isotope scattering (by Tamura's formula), relaxations, force constants and T-matrix", "steps": ["The defect's spin and starting structure were taken from a separate search of ours in VASP, among several structures.", "It was relaxed in r²SCAN in supercells of 90 and 160 sites, and from r²SCAN's structure in HSE06 and in PBEsol in 90, each at that method's own lattice constants, in a uniform background charge. Its distances and stretching constants are given for the large supercell in r²SCAN, and for the small one in the other two.", "In each of those, force constants were calculated for the guest and its first neighbours, and for any far-moved or spin-bearing atoms and their neighbours, by moves of ±0.02 Å, with symmetry used for equivalent atoms. In r²SCAN's small supercell that was done for the nearest 16 atoms, out to about the second neighbours, and every method takes the outer ones' part from there. HSE06 and PBEsol take the change from the small supercell to the large one from r²SCAN. Further out, to about 9 Å, the change in the force constants comes from the defect's strain and the pure crystal's third-order constants.", "Each phonon's rate of scattering is the T-matrix's, which holds to all orders for one defect in an endless crystal (after Mingo and others, 2010). It's averaged over the defect's orientations, multiplied by the concentration, and added to the phonon's other rates. A rate that is given for a frequency is a weighted mean over the phonons within about 12% of it, each scaled to it as the fourth power (or within about 20% and as the square, for the pure crystal's). So near a sharp resonance it can be far from the rate at that very frequency. Mass and bonds interfere, so their separate parts don't add up to the whole. A resonance here is a frequency at which one scattering channel's phase shift rises through an odd multiple of π/2, where that channel scatters as strongly as it can. It may be sharp or very broad, and is counted only if the shift goes on by at least 0.1π before it falls back. The shifts are found with the crystal's spectrum smoothed over about 0.2% of its highest frequency, so a resonance that needs a sharper feature of that spectrum, such as a flat band's edge, isn't counted. In 200 tests on coarser grids of frequencies and wavevectors, 96% gave the same result within 3%. In the others the lowest resonance moved by up to 60%, or was found on only one grid.", "The pure crystal was relaxed in each method, at 0 K and with no thermal expansion. HSE06's was relaxed in r²SCAN with the hybrid's change in the forces and stress added, as found in a supercell of 90 atoms.", "Its harmonic force constants come from moving each atom by ±0.02 Å, in r²SCAN in a supercell of 160 atoms. HSE06's and PBEsol's are those, plus the method's own difference from r²SCAN in 90 atoms. Each supercell has one k-point, away from Γ, and a cutoff of 420 eV. The dipoles' long-range part has VASP's Born charges in PBEsol, and the electronic permittivity in r²SCAN from our DFT code. It's multiplied by 1.05 in HSE06 and 0.91 in PBEsol, as fitted to their distant force constants.", "Its third- and fourth-order constants were fitted to the forces in small, randomly shaken supercells, in r²SCAN and in PBEsol. HSE06 has no fit of its own. It takes r²SCAN's, with the third order multiplied by 0.99, the ratio of the two methods' cubic forces in one shaken supercell.", "The conductivity is the lattice's alone, with three-phonon, four-phonon and natural isotope scattering, and is a mean over directions unless one is named. Relaxation times were summed over a mesh of 2,990 wavevectors, except in the three lowest branches, which our own script summed over 6,000 distinct ones that crowd towards Γ. There the three- and four-phonon rates are interpolated, with the three-phonon ones near Γ calculated on meshes two and four times as fine. For longer waves than were calculated, both are taken to fall as the square of the frequency. What the full solution of the Boltzmann equation adds to the relaxation times' result was taken from a mesh of 126 wavevectors, and the tunnelling between branches was added."], "known_error": "This method missed our pass mark against measurements at 300 K. For 11 impurities that give few free carriers, r²SCAN's added thermal resistivity is typically off by a factor of 1.6, either way, where the mark was 1.5. The worst three are off by 2.5 to 3, and the conductivity itself typically by 22%. Of 21 pairs of their samples that differ clearly, 15 are in the right order. A twelfth impurity gave no result. No oxide is in that check. It's much worse for dopants that give free carriers. For five in Si, 3C-SiC and GaN, the measured added resistivity is typically four times r²SCAN's, and can be far more, probably because the carriers' own scattering is left out. So these values aren't those of a crystal with that many free carriers. The change in the force constants is cut off beyond the nearest atoms, in every method alike. Against r²SCAN's own forces for a frozen sound wave, on ten dopants, that put the bonds' part of the scattering off by about 10% in the middle of the acoustic band, and by a typical factor of 1.5 (2.7 at worst) at the lowest frequencies tested, either way. Against published calculations of 12 defects, r²SCAN's added resistivity is within 40% for nine. For three shallow dopants it's about two to four times smaller than theirs, which we haven't explained."}, "results": {"r²SCAN": {"mean_conductivity_at_300_K_without_free_carriers_W_per_m_K": {"pure": 19.0, "1e17 per cm³": 19.0, "1e18 per cm³": 19.0, "1e19 per cm³": 18.8, "1e20 per cm³": 16.8, "1e21 per cm³": 10.6}, "defects_per_cm3_that_lower_it_by": {"a tenth": 8.3e+19, "half": "over 1e21"}, "with_1e20_defects_per_cm3": {"fall_at_300_K_percent": 12, "added_thermal_resistivity_at_300_K_m_K_per_kW": 6.9, "conductivity_at_300_K_with_part_of_the_scattering_W_per_m_K": {"the change of mass alone": 18.4, "the change of the bonds alone": 16.4}, "other_conductivities_W_per_m_K": {"along a, at 300 K": {"pure": 14.1, "with_defects": 12.6}, "along b, at 300 K": {"pure": 24.5, "with_defects": 21.1}, "across a and b, at 300 K": {"pure": 18.6, "with_defects": 16.7}, "at 200 K": {"pure": 32.5, "with_defects": 26.6}, "at 400 K": {"pure": 13.6, "with_defects": 12.4}, "at 600 K": {"pure": 8.71, "with_defects": 8.25}, "with boundaries that limit free paths to 20 nm, at 300 K": {"pure": 6.17, "with_defects": 5.53}, "with boundaries that limit free paths to 100 nm, at 300 K": {"pure": 10.2, "with_defects": 8.86}, "with boundaries that limit free paths to 1000 nm, at 300 K": {"pure": 15.0, "with_defects": 13.0}}, "below_which_half_of_the_heat_is_carried_by_relaxation_times_at_300_K": {"frequency_THz": {"pure": 2.3}, "free_path_nm": {"pure": 79}}, "mean_scattering_rates_of_phonons_at_300_K_per_ns": {"1 THz": {"by_the_defects": 0.32, "by_their_mass_alone": 0.034, "by_their_bonds_alone": 0.31, "in_the_pure_crystal": 16}, "1.5 THz": {"by_the_defects": 1.4, "by_their_mass_alone": 0.17, "by_their_bonds_alone": 1.5, "in_the_pure_crystal": 36}, "2 THz": {"by_the_defects": 5.2, "by_their_mass_alone": 0.59, "by_their_bonds_alone": 6.2, "in_the_pure_crystal": 63}, "3 THz": {"by_the_defects": 26, "by_their_mass_alone": 2.4, "by_their_bonds_alone": 48, "in_the_pure_crystal": 130}, "4 THz": {"by_the_defects": 57, "by_their_mass_alone": 12, "by_their_bonds_alone": 75, "in_the_pure_crystal": 210}, "6 THz": {"by_the_defects": 87, "by_their_mass_alone": 43, "by_their_bonds_alone": 80, "in_the_pure_crystal": 320}}}, "lowest_resonance": {"frequency_THz": 5.3}, "the_guest's_neighbours": [{"to": "1 O", "distance_Å": 2.12, "stretching_constant_eV_per_Å2": 4.6}, {"to": "2 O", "distance_Å": 2.2, "stretching_constant_eV_per_Å2": 3.1}, {"to": "1 O", "distance_Å": 2.22, "stretching_constant_eV_per_Å2": 2.8}, {"to": "2 O", "distance_Å": 2.28, "stretching_constant_eV_per_Å2": 1.7}], "Ga's_neighbours_in_the_pure_crystal": [{"to": "3 O", "distance_Å": 1.95, "stretching_constant_eV_per_Å2": 6.1}, {"to": "1 O", "distance_Å": 2.01, "stretching_constant_eV_per_Å2": 3.3}, {"to": "2 O", "distance_Å": 2.08, "stretching_constant_eV_per_Å2": 1.2}], "principal_stiffnesses_against_moving_that_atom_alone_eV_per_Å2": {"Na": [5.9, 9.3, 10.2], "Ga in the pure crystal": [13.7, 18.4, 19.8]}}, "HSE06": {"mean_conductivity_at_300_K_without_free_carriers_W_per_m_K": {"pure": 16.4, "1e17 per cm³": 16.4, "1e18 per cm³": 16.4, "1e19 per cm³": 16.2, "1e20 per cm³": 14.8, "1e21 per cm³": 9.75}, "defects_per_cm3_that_lower_it_by": {"a tenth": 1e+20, "half": "over 1e21"}, "with_1e20_defects_per_cm3": {"fall_at_300_K_percent": 10, "added_thermal_resistivity_at_300_K_m_K_per_kW": 6.8, "conductivity_at_300_K_with_part_of_the_scattering_W_per_m_K": {"the change of mass alone": 16.0, "the change of the bonds alone": 14.5}, "other_conductivities_W_per_m_K": {"along a, at 300 K": {"pure": 12.1, "with_defects": 11.1}, "along b, at 300 K": {"pure": 20.9, "with_defects": 18.4}, "across a and b, at 300 K": {"pure": 16.3, "with_defects": 14.9}, "at 200 K": {"pure": 27.7, "with_defects": 23.3}, "at 400 K": {"pure": 11.8, "with_defects": 10.9}, "at 600 K": {"pure": 7.61, "with_defects": 7.28}, "with boundaries that limit free paths to 20 nm, at 300 K": {"pure": 5.65, "with_defects": 5.13}, "with boundaries that limit free paths to 100 nm, at 300 K": {"pure": 9.04, "with_defects": 8.0}, "with boundaries that limit free paths to 1000 nm, at 300 K": {"pure": 13.1, "with_defects": 11.5}}, "below_which_half_of_the_heat_is_carried_by_relaxation_times_at_300_K": {"frequency_THz": {"pure": 2.2}, "free_path_nm": {"pure": 74}}, "mean_scattering_rates_of_phonons_at_300_K_per_ns": {"1 THz": {"by_the_defects": 0.27, "by_their_mass_alone": 0.034, "by_their_bonds_alone": 0.26, "in_the_pure_crystal": 21}, "1.5 THz": {"by_the_defects": 1.3, "by_their_mass_alone": 0.17, "by_their_bonds_alone": 1.3, "in_the_pure_crystal": 47}, "2 THz": {"by_the_defects": 4.7, "by_their_mass_alone": 0.59, "by_their_bonds_alone": 5.8, "in_the_pure_crystal": 82}, "3 THz": {"by_the_defects": 23, "by_their_mass_alone": 2.5, "by_their_bonds_alone": 47, "in_the_pure_crystal": 160}, "4 THz": {"by_the_defects": 58, "by_their_mass_alone": 12, "by_their_bonds_alone": 77, "in_the_pure_crystal": 280}, "6 THz": {"by_the_defects": 91, "by_their_mass_alone": 47, "by_their_bonds_alone": 83, "in_the_pure_crystal": 380}}}, "lowest_resonance": {"frequency_THz": 5.3}, "the_guest's_neighbours": [{"to": "1 O", "distance_Å": 2.13, "stretching_constant_eV_per_Å2": 4.3}, {"to": "2 O", "distance_Å": 2.2, "stretching_constant_eV_per_Å2": 3.0}, {"to": "1 O", "distance_Å": 2.23, "stretching_constant_eV_per_Å2": 2.4}, {"to": "2 O", "distance_Å": 2.28, "stretching_constant_eV_per_Å2": 1.6}], "Ga's_neighbours_in_the_pure_crystal": [{"to": "2 O", "distance_Å": 1.94, "stretching_constant_eV_per_Å2": 5.8}, {"to": "1 O", "distance_Å": 1.94, "stretching_constant_eV_per_Å2": 5.4}, {"to": "1 O", "distance_Å": 2.01, "stretching_constant_eV_per_Å2": 3.1}, {"to": "2 O", "distance_Å": 2.08, "stretching_constant_eV_per_Å2": 0.8}], "principal_stiffnesses_against_moving_that_atom_alone_eV_per_Å2": {"Na": [5.7, 9.0, 9.7], "Ga in the pure crystal": [13.3, 17.4, 19.4]}}, "PBEsol": {"mean_conductivity_at_300_K_without_free_carriers_W_per_m_K": {"pure": 17.2, "1e17 per cm³": 17.2, "1e18 per cm³": 17.2, "1e19 per cm³": 17.0, "1e20 per cm³": 15.2, "1e21 per cm³": 9.59}, "defects_per_cm3_that_lower_it_by": {"a tenth": 8.4e+19, "half": "over 1e21"}, "with_1e20_defects_per_cm3": {"fall_at_300_K_percent": 11, "added_thermal_resistivity_at_300_K_m_K_per_kW": 7.5, "conductivity_at_300_K_with_part_of_the_scattering_W_per_m_K": {"the change of mass alone": 16.7, "the change of the bonds alone": 14.8}, "other_conductivities_W_per_m_K": {"along a, at 300 K": {"pure": 12.5, "with_defects": 11.2}, "along b, at 300 K": {"pure": 22.4, "with_defects": 19.4}, "across a and b, at 300 K": {"pure": 16.8, "with_defects": 15.1}, "at 200 K": {"pure": 29.1, "with_defects": 23.8}, "at 400 K": {"pure": 12.3, "with_defects": 11.3}, "at 600 K": {"pure": 7.93, "with_defects": 7.52}, "with boundaries that limit free paths to 20 nm, at 300 K": {"pure": 5.83, "with_defects": 5.24}, "with boundaries that limit free paths to 100 nm, at 300 K": {"pure": 9.48, "with_defects": 8.27}, "with boundaries that limit free paths to 1000 nm, at 300 K": {"pure": 13.8, "with_defects": 12.0}}, "below_which_half_of_the_heat_is_carried_by_relaxation_times_at_300_K": {"frequency_THz": {"pure": 2.2}, "free_path_nm": {"pure": 72}}, "mean_scattering_rates_of_phonons_at_300_K_per_ns": {"1 THz": {"by_the_defects": 0.4, "by_their_mass_alone": 0.039, "by_their_bonds_alone": 0.39, "in_the_pure_crystal": 18}, "1.5 THz": {"by_the_defects": 1.8, "by_their_mass_alone": 0.2, "by_their_bonds_alone": 2.0, "in_the_pure_crystal": 40}, "2 THz": {"by_the_defects": 6.8, "by_their_mass_alone": 0.7, "by_their_bonds_alone": 9.0, "in_the_pure_crystal": 70}, "3 THz": {"by_the_defects": 38, "by_their_mass_alone": 2.4, "by_their_bonds_alone": 71, "in_the_pure_crystal": 140}, "4 THz": {"by_the_defects": 55, "by_their_mass_alone": 14, "by_their_bonds_alone": 74, "in_the_pure_crystal": 230}, "6 THz": {"by_the_defects": 81, "by_their_mass_alone": 43, "by_their_bonds_alone": 76, "in_the_pure_crystal": 350}}}, "lowest_resonance": {"frequency_THz": 5.1}, "the_guest's_neighbours": [{"to": "1 O", "distance_Å": 2.12, "stretching_constant_eV_per_Å2": 4.4}, {"to": "2 O", "distance_Å": 2.2, "stretching_constant_eV_per_Å2": 3.0}, {"to": "1 O", "distance_Å": 2.23, "stretching_constant_eV_per_Å2": 2.4}, {"to": "2 O", "distance_Å": 2.27, "stretching_constant_eV_per_Å2": 1.8}], "Ga's_neighbours_in_the_pure_crystal": [{"to": "3 O", "distance_Å": 1.95, "stretching_constant_eV_per_Å2": 5.7}, {"to": "1 O", "distance_Å": 2.02, "stretching_constant_eV_per_Å2": 3.2}, {"to": "2 O", "distance_Å": 2.08, "stretching_constant_eV_per_Å2": 1.2}], "principal_stiffnesses_against_moving_that_atom_alone_eV_per_Å2": {"Na": [5.4, 8.7, 9.5], "Ga in the pure crystal": [12.6, 16.7, 18.4]}}}, "agreement": "At 300 K, 1e20 of these defects per cm³ lower the mean conductivity by 12% in r²SCAN, 10% in HSE06 and 11% in PBEsol. So the methods agree closely on the added resistivity, whose largest value is 1.11 times the smallest. Beside that of the Ga that it replaces, the guest's mean stiffness is 51% lower in r²SCAN, 51% lower in HSE06 and 50% lower in PBEsol. In every method the change of the bonds alone scatters more than that of mass. The lowest resonance is at 5.3 THz in r²SCAN, 5.3 THz in HSE06 and 5.1 THz in PBEsol.", "structure": {"host": {"cell_in_Å": {"r²SCAN": {"a": 12.276, "b": 3.047, "c": 5.822, "β": 103.8}, "HSE06": {"a": 12.285, "b": 3.042, "c": 5.807, "β": 103.736}, "PBEsol": {"a": 12.273, "b": 3.049, "c": 5.811, "β": 103.733}}, "sites_in_r²SCAN": [["Ga", "4i", 0.0907, 0.0, 0.295], ["Ga", "4i", 0.3412, 0.0, 0.1853], ["O", "4i", 0.1647, 0.0, 0.6094], ["O", "4i", 0.1733, 0.0, 0.0629], ["O", "4i", 0.4963, 0.0, 0.7561]], "starting_structure": "a measured one from the Crystallography Open Database"}, "the_guest's_place_in_r²SCAN_as_fractions_of_the_cell": [0.34, 0.001, 0.191], "nearby_atoms_in_r²SCAN_in_Å_from_the_guest_with_x_along_a_and_y_in_the_plane_of_a_and_b": [["Na", 0.0, 0.0, 0.0], ["O", 2.09, 0.0, 0.36], ["O", -0.54, 1.74, 1.24], ["O", -0.54, -1.75, 1.24], ["O", -2.04, 0.0, -0.87], ["O", 0.16, 1.7, -1.51], ["O", 0.16, -1.71, -1.51], ["Ga", 0.01, 3.02, -0.02], ["Ga", 0.01, -3.02, -0.02], ["Ga", -1.69, -1.51, -2.11], ["Ga", -1.69, 1.51, -2.11], ["Ga", -3.17, 0.0, 0.57], ["Ga", 0.12, 1.54, 2.88], ["Ga", 0.12, -1.55, 2.88], ["O", 1.12, 0.0, 3.18], ["Ga", 2.97, -1.53, 0.61], ["Ga", 2.97, 1.52, 0.61]]}, "notes": {"on all the methods": ["These values are for this defect alone, spread at random, with no clusters or precipitates. The higher concentrations may be far more than the crystal can dissolve.", "A charged defect comes with free carriers or with other defects that balance its charge, and their own scattering is left out, as is any heat that carriers conduct. For a shallow dopant, the free carriers can scatter more than the dopant does.", "The charge's pull on the ions is included only within the supercell. In 16 tests in r²SCAN, carrying it on to 11 Å by Coulomb's law typically raised the added resistivity by about 10% (from −4 to +21%), so it's probably a little low here, unless other charges screen that pull. The rates at the lowest frequencies typically rose by half, and at most nearly threefold, while some others fell. In 56 more tests it moved the lowest resonance by over 10% in about a tenth, and at most by a factor of two.", "Spin–orbit coupling is left out.", "In r²SCAN, the added resistivity at 1e20 per cm³ changes by 3.2% without the finest mesh of wavevectors, by relaxation times, and by 11% if the second neighbours' own force constants come from the strain alone.", "One of the pure crystal's shear moduli can be found from its long waves in two ways, which elasticity requires to agree. As speeds of sound, they differ by 8% in r²SCAN, probably from errors in the supercell's most distant force constants. ", "The pure crystal's own force constants and scattering rates were calculated once beforehand, in 1,291 core-hours, which the runs below leave out.", "VASP prints its BRMIX warning once in a charged cell's first, rough run, since that starts from neutral atoms' density. That one is harmless."]}, "run_times": ["r²SCAN relaxation in VASP, 2 runs (90 atoms): 739 to 2,558 s each on 16 vCPUs (AMD EPYC).", "r²SCAN force constants in VASP, 5 runs (90 atoms): 1,411 to 3,078 s each on 16 vCPUs (AMD EPYC, Intel Xeon).", "the change in the force constants, and the supercell's stability, 4 runs: 1 to 2 s each on 4 vCPUs (AMD EPYC, Intel Xeon).", "r²SCAN relaxation in VASP, 2 runs (160 atoms): 817 to 5,432 s each on 32 vCPUs (AMD EPYC).", "r²SCAN force constants in VASP, 5 runs (160 atoms): 1,459 to 3,537 s each on 32 vCPUs (AMD EPYC, Intel Xeon).", "the T-matrix, and the Boltzmann equation in phono3py, 3 runs: 104 to 192 s each on 16 vCPUs (AMD EPYC, Intel Xeon).", "the scattering's phase shifts, for any resonances, 3 runs: 67 to 110 s each on 16 vCPUs (AMD EPYC).", "HSE06 relaxation in VASP (90 atoms): 1,860 s on 32 vCPUs (AMD EPYC).", "HSE06 force constants in VASP, 5 runs (90 atoms): 1,765 to 4,341 s each on 32 vCPUs (AMD EPYC).", "PBEsol relaxation in VASP (90 atoms): 287 s on 16 vCPUs (AMD EPYC).", "PBEsol force constants in VASP (90 atoms): 2,783 s on 16 vCPUs (Intel Xeon)."]}